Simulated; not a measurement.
{"series": "dissociative adsorption, as the face changes (reaction: GeH₄(g) → GeH₃* + H*; crystal: Si; cover of the other sites: none)", "what_changes": "the face", "about": "These values are gathered from the members' own records, and the series may have further members that aren't given here. A pair of members is compared in the methods that have both. The methods disagree on it if two put it in opposite orders, each by more than any stated margin, and it's otherwise too close to tell if one is within that margin. Signs are counted likewise. A percentage is null where the mean size is within the margin. Agreement between methods doesn't show that they're right.", "quantities": [{"quantity": "the barrier from the lowest earlier minimum on the surface to the saddle, in eV", "methods_and_checks": ["Plane-wave PAW DFT on slabs in the DFT code, with no zero-point terms. A learned potential proposed the structures, r²SCAN+rVV10 converged them, and any other method is a single point on those. This sort of step missed our check against measurements. Against 3 measured activation energies of hydrides' and HCl's sticking on Si(001) and Ge(001), with zero-point terms added and the lowest of our mechanisms for each, r²SCAN+rVV10 was off by 0.33 eV on average (98% of their mean size), and too low in each. On the same structures the error was 0.26 eV (77%) in HSE06-D3(BJ), 0.21 eV (62%) in rev-vdW-DF2, 0.19 eV (57%) in RPBE. An apparent activation energy of sticking is only a rough measure of the saddle's energy from the gas. RPBE has no dispersion term, so can put a state that dispersion binds, as it does a large adsorbed molecule, far too high. The methods' agreement is therefore also counted without it."], "members": [{"member": "(001)-2×1 in a cell of four dimers, at the two atoms of one dimer (bare Si and bare Si)", "r²SCAN+rVV10": 0.35, "HSE06-D3(BJ)": 0.39, "rev-vdW-DF2": 0.37, "RPBE": 0.21}, {"member": "(001)-2×1 with rebonded SB steps, at two neighbouring rebonded atoms at a step's foot (bare Si and bare Si)", "note": "Its own record lists a doubt.", "r²SCAN+rVV10": 0.22, "HSE06-D3(BJ)": 0.31, "rev-vdW-DF2": 0.22, "RPBE": 0.08}, {"member": "(001)-2×1, at the two atoms of one dimer (bare Si and bare Si)", "r²SCAN+rVV10": 0.32, "HSE06-D3(BJ)": 0.33, "rev-vdW-DF2": 0.34, "RPBE": 0.34}, {"member": "(111)-2×2 with adatoms, at an adatom and the nearest rest atom (bare Si and bare Si)", "note": "Its reaction energy is for the product in which GeH₃ goes to the Si rest atom and H to the Si adatom, and its other values are for a path on which GeH₃ goes to the Si adatom and H to the Si rest atom.", "r²SCAN+rVV10": 0.8, "HSE06-D3(BJ)": 0.89, "rev-vdW-DF2": 0.77, "RPBE": 0.71}], "agreement": {"margin": 0.03, "all methods but RPBE": {"on_each_member's_sign": {"agree": 4, "disagree": 0}, "on_each_pair's_order": {"agree": 4, "disagree": 0, "too_close_to_tell": 2}}, "all methods": {"on_each_member's_sign": {"agree": 4, "disagree": 0}, "on_each_pair's_order": {"agree": 4, "disagree": 1, "too_close_to_tell": 1}}, "HSE06-D3(BJ) against r²SCAN+rVV10": {"on_each_member's_sign": {"agree": 4, "disagree": 0}, "on_each_pair's_order": {"agree": 4, "disagree": 0, "too_close_to_tell": 2}, "mean_difference": 0.0575, "mean_absolute_difference_as_percent_of_the_mean_size": 13.6, "mean_absolute_difference_in_changes_between_members_as_percent_of_their_mean_size": 16.4}, "rev-vdW-DF2 against r²SCAN+rVV10": {"on_each_member's_sign": {"agree": 4, "disagree": 0}, "on_each_pair's_order": {"agree": 5, "disagree": 0, "too_close_to_tell": 1}, "mean_difference": 0.0025, "mean_absolute_difference_as_percent_of_the_mean_size": 4.1, "mean_absolute_difference_in_changes_between_members_as_percent_of_their_mean_size": 9.6}, "RPBE against r²SCAN+rVV10": {"on_each_member's_sign": {"agree": 4, "disagree": 0}, "on_each_pair's_order": {"agree": 5, "disagree": 0, "too_close_to_tell": 1}, "mean_difference": -0.0875, "mean_absolute_difference_as_percent_of_the_mean_size": 23.1, "mean_absolute_difference_in_changes_between_members_as_percent_of_their_mean_size": 29.9}}}, {"quantity": "the largest rise on the whole way from the reactants to the products, any desorption included, in eV", "methods_and_checks": ["Plane-wave PAW DFT on slabs in the DFT code, with no zero-point terms. A learned potential proposed the structures, r²SCAN+rVV10 converged them, and any other method is a single point on those. This sort of step missed our check against measurements. Against 3 measured activation energies of hydrides' and HCl's sticking on Si(001) and Ge(001), with zero-point terms added and the lowest of our mechanisms for each, r²SCAN+rVV10 was off by 0.33 eV on average (98% of their mean size), and too low in each. On the same structures the error was 0.26 eV (77%) in HSE06-D3(BJ), 0.21 eV (62%) in rev-vdW-DF2, 0.19 eV (57%) in RPBE. An apparent activation energy of sticking is only a rough measure of the saddle's energy from the gas. RPBE has no dispersion term, so can put a state that dispersion binds, as it does a large adsorbed molecule, far too high. The methods' agreement is therefore also counted without it."], "members": [{"member": "(001)-2×1 in a cell of four dimers, at the two atoms of one dimer (bare Si and bare Si)", "r²SCAN+rVV10": 0.35, "HSE06-D3(BJ)": 0.39, "rev-vdW-DF2": 0.37, "RPBE": 0.3}, {"member": "(001)-2×1 with rebonded SB steps, at two neighbouring rebonded atoms at a step's foot (bare Si and bare Si)", "note": "Its own record lists a doubt.", "r²SCAN+rVV10": 0.22, "HSE06-D3(BJ)": 0.31, "rev-vdW-DF2": 0.22, "RPBE": 0.08}, {"member": "(001)-2×1, at the two atoms of one dimer (bare Si and bare Si)", "r²SCAN+rVV10": 0.32, "HSE06-D3(BJ)": 0.33, "rev-vdW-DF2": 0.34, "RPBE": 0.34}, {"member": "(111)-2×2 with adatoms, at an adatom and the nearest rest atom (bare Si and bare Si)", "note": "Its reaction energy is for the product in which GeH₃ goes to the Si rest atom and H to the Si adatom, and its other values are for a path on which GeH₃ goes to the Si adatom and H to the Si rest atom.", "r²SCAN+rVV10": 0.8, "HSE06-D3(BJ)": 0.89, "rev-vdW-DF2": 0.77, "RPBE": 0.85}], "agreement": {"margin": 0.03, "all methods but RPBE": {"on_each_member's_sign": {"agree": 4, "disagree": 0}, "on_each_pair's_order": {"agree": 4, "disagree": 0, "too_close_to_tell": 2}}, "all methods": {"on_each_member's_sign": {"agree": 4, "disagree": 0}, "on_each_pair's_order": {"agree": 4, "disagree": 1, "too_close_to_tell": 1}}, "HSE06-D3(BJ) against r²SCAN+rVV10": {"on_each_member's_sign": {"agree": 4, "disagree": 0}, "on_each_pair's_order": {"agree": 4, "disagree": 0, "too_close_to_tell": 2}, "mean_difference": 0.0575, "mean_absolute_difference_as_percent_of_the_mean_size": 13.6, "mean_absolute_difference_in_changes_between_members_as_percent_of_their_mean_size": 16.4}, "rev-vdW-DF2 against r²SCAN+rVV10": {"on_each_member's_sign": {"agree": 4, "disagree": 0}, "on_each_pair's_order": {"agree": 5, "disagree": 0, "too_close_to_tell": 1}, "mean_difference": 0.0025, "mean_absolute_difference_as_percent_of_the_mean_size": 4.1, "mean_absolute_difference_in_changes_between_members_as_percent_of_their_mean_size": 9.6}, "RPBE against r²SCAN+rVV10": {"on_each_member's_sign": {"agree": 4, "disagree": 0}, "on_each_pair's_order": {"agree": 5, "disagree": 0, "too_close_to_tell": 1}, "mean_difference": -0.03, "mean_absolute_difference_as_percent_of_the_mean_size": 15.4, "mean_absolute_difference_in_changes_between_members_as_percent_of_their_mean_size": 36.2}}}, {"quantity": "the saddle's energy from the gas, in eV", "methods_and_checks": ["Plane-wave PAW DFT on slabs in the DFT code, with no zero-point terms. A learned potential proposed the structures, r²SCAN+rVV10 converged them, and any other method is a single point on those. This sort of step missed our check against measurements. Against 3 measured activation energies of hydrides' and HCl's sticking on Si(001) and Ge(001), with zero-point terms added and the lowest of our mechanisms for each, r²SCAN+rVV10 was off by 0.33 eV on average (98% of their mean size), and too low in each. On the same structures the error was 0.26 eV (77%) in HSE06-D3(BJ), 0.21 eV (62%) in rev-vdW-DF2, 0.19 eV (57%) in RPBE. An apparent activation energy of sticking is only a rough measure of the saddle's energy from the gas. RPBE has no dispersion term, so can put a state that dispersion binds, as it does a large adsorbed molecule, far too high. The methods' agreement is therefore also counted without it."], "members": [{"member": "(001)-2×1 in a cell of four dimers, at the two atoms of one dimer (bare Si and bare Si)", "r²SCAN+rVV10": -0.13, "HSE06-D3(BJ)": -0.2, "rev-vdW-DF2": -0.06, "RPBE": 0.3}, {"member": "(001)-2×1 with rebonded SB steps, at two neighbouring rebonded atoms at a step's foot (bare Si and bare Si)", "note": "Its own record lists a doubt.", "r²SCAN+rVV10": -0.32, "HSE06-D3(BJ)": -0.38, "rev-vdW-DF2": -0.28, "RPBE": 0.07}, {"member": "(001)-2×1, at the two atoms of one dimer (bare Si and bare Si)", "r²SCAN+rVV10": -0.13, "HSE06-D3(BJ)": -0.21, "rev-vdW-DF2": -0.06, "RPBE": 0.3}, {"member": "(111)-2×2 with adatoms, at an adatom and the nearest rest atom (bare Si and bare Si)", "note": "Its reaction energy is for the product in which GeH₃ goes to the Si rest atom and H to the Si adatom, and its other values are for a path on which GeH₃ goes to the Si adatom and H to the Si rest atom.", "r²SCAN+rVV10": 0.53, "HSE06-D3(BJ)": 0.5, "rev-vdW-DF2": 0.49, "RPBE": 0.85}], "agreement": {"margin": 0.03, "all methods but RPBE": {"on_each_member's_sign": {"agree": 4, "disagree": 0}, "on_each_pair's_order": {"agree": 5, "disagree": 0, "too_close_to_tell": 1}}, "all methods": {"on_each_member's_sign": {"agree": 1, "disagree": 3}, "on_each_pair's_order": {"agree": 5, "disagree": 0, "too_close_to_tell": 1}}, "HSE06-D3(BJ) against r²SCAN+rVV10": {"on_each_member's_sign": {"agree": 4, "disagree": 0}, "on_each_pair's_order": {"agree": 5, "disagree": 0, "too_close_to_tell": 1}, "mean_difference": -0.06, "mean_absolute_difference_as_percent_of_the_mean_size": 21.6, "mean_absolute_difference_in_changes_between_members_as_percent_of_their_mean_size": 6.3}, "rev-vdW-DF2 against r²SCAN+rVV10": {"on_each_member's_sign": {"agree": 4, "disagree": 0}, "on_each_pair's_order": {"agree": 5, "disagree": 0, "too_close_to_tell": 1}, "mean_difference": 0.035, "mean_absolute_difference_as_percent_of_the_mean_size": 19.8, "mean_absolute_difference_in_changes_between_members_as_percent_of_their_mean_size": 14.1}, "RPBE against r²SCAN+rVV10": {"on_each_member's_sign": {"agree": 1, "disagree": 3}, "on_each_pair's_order": {"agree": 5, "disagree": 0, "too_close_to_tell": 1}, "mean_difference": 0.392, "mean_absolute_difference_as_percent_of_the_mean_size": 141.4, "mean_absolute_difference_in_changes_between_members_as_percent_of_their_mean_size": 14.5}}}, {"quantity": "the adsorption energy, in eV", "methods_and_checks": ["Plane-wave PAW DFT on slabs in the DFT code, with no zero-point terms. A learned potential proposed the structures, r²SCAN+rVV10 converged them, and any other method is a single point on those. This sort of step missed our check against measurements. Against 3 measured activation energies of hydrides' and HCl's sticking on Si(001) and Ge(001), with zero-point terms added and the lowest of our mechanisms for each, r²SCAN+rVV10 was off by 0.33 eV on average (98% of their mean size), and too low in each. On the same structures the error was 0.26 eV (77%) in HSE06-D3(BJ), 0.21 eV (62%) in rev-vdW-DF2, 0.19 eV (57%) in RPBE. An apparent activation energy of sticking is only a rough measure of the saddle's energy from the gas. RPBE has no dispersion term, so can put a state that dispersion binds, as it does a large adsorbed molecule, far too high. The methods' agreement is therefore also counted without it."], "members": [{"member": "(001)-2×1 in a cell of four dimers, at the two atoms of one dimer (bare Si and bare Si)", "r²SCAN+rVV10": -0.48, "HSE06-D3(BJ)": -0.6, "rev-vdW-DF2": -0.43, "RPBE": 0.09}, {"member": "(001)-2×1 with rebonded SB steps, at two neighbouring rebonded atoms at a step's foot (bare Si and bare Si)", "note": "Its own record lists a doubt.", "r²SCAN+rVV10": -0.55, "HSE06-D3(BJ)": -0.69, "rev-vdW-DF2": -0.5, "RPBE": -0.02}, {"member": "(001)-2×1, at the two atoms of one dimer (bare Si and bare Si)", "r²SCAN+rVV10": -0.45, "HSE06-D3(BJ)": -0.54, "rev-vdW-DF2": -0.4, "RPBE": -0.04}, {"member": "(111)-2×2 with adatoms, at an adatom and the nearest rest atom (bare Si and bare Si)", "note": "Its reaction energy is for the product in which GeH₃ goes to the Si rest atom and H to the Si adatom, and its other values are for a path on which GeH₃ goes to the Si adatom and H to the Si rest atom.", "r²SCAN+rVV10": -0.27, "HSE06-D3(BJ)": -0.39, "rev-vdW-DF2": -0.28, "RPBE": 0.14}], "agreement": {"margin": 0.03, "all methods but RPBE": {"on_each_member's_sign": {"agree": 4, "disagree": 0}, "on_each_pair's_order": {"agree": 5, "disagree": 0, "too_close_to_tell": 1}}, "all methods": {"on_each_member's_sign": {"agree": 1, "disagree": 2, "too_close_to_tell": 1}, "on_each_pair's_order": {"agree": 4, "disagree": 1, "too_close_to_tell": 1}}, "HSE06-D3(BJ) against r²SCAN+rVV10": {"on_each_member's_sign": {"agree": 4, "disagree": 0}, "on_each_pair's_order": {"agree": 5, "disagree": 0, "too_close_to_tell": 1}, "mean_difference": -0.117, "mean_absolute_difference_as_percent_of_the_mean_size": 26.9, "mean_absolute_difference_in_changes_between_members_as_percent_of_their_mean_size": 17.2}, "rev-vdW-DF2 against r²SCAN+rVV10": {"on_each_member's_sign": {"agree": 4, "disagree": 0}, "on_each_pair's_order": {"agree": 5, "disagree": 0, "too_close_to_tell": 1}, "mean_difference": 0.035, "mean_absolute_difference_as_percent_of_the_mean_size": 9.1, "mean_absolute_difference_in_changes_between_members_as_percent_of_their_mean_size": 20.7}, "RPBE against r²SCAN+rVV10": {"on_each_member's_sign": {"agree": 1, "disagree": 2, "too_close_to_tell": 1}, "on_each_pair's_order": {"agree": 4, "disagree": 0, "too_close_to_tell": 2}, "mean_difference": 0.48, "mean_absolute_difference_as_percent_of_the_mean_size": 109.7, "mean_absolute_difference_in_changes_between_members_as_percent_of_their_mean_size": 69.0}}}, {"quantity": "the reaction energy, in eV", "methods_and_checks": ["Plane-wave PAW DFT on slabs in the DFT code, with no zero-point terms. A learned potential proposed the structures, r²SCAN+rVV10 converged them, and any other method is a single point on those. This sort of step missed our check against measurements. Against 3 measured activation energies of hydrides' and HCl's sticking on Si(001) and Ge(001), with zero-point terms added and the lowest of our mechanisms for each, r²SCAN+rVV10 was off by 0.33 eV on average (98% of their mean size), and too low in each. On the same structures the error was 0.26 eV (77%) in HSE06-D3(BJ), 0.21 eV (62%) in rev-vdW-DF2, 0.19 eV (57%) in RPBE. An apparent activation energy of sticking is only a rough measure of the saddle's energy from the gas. RPBE has no dispersion term, so can put a state that dispersion binds, as it does a large adsorbed molecule, far too high. The methods' agreement is therefore also counted without it."], "members": [{"member": "(001)-2×1 in a cell of four dimers, at the two atoms of one dimer (bare Si and bare Si)", "r²SCAN+rVV10": -2.37, "HSE06-D3(BJ)": -2.42, "rev-vdW-DF2": -2.14, "RPBE": -1.78}, {"member": "(001)-2×1 with rebonded SB steps, at two neighbouring rebonded atoms at a step's foot (bare Si and bare Si)", "note": "Its own record lists a doubt.", "r²SCAN+rVV10": -2.57, "HSE06-D3(BJ)": -2.63, "rev-vdW-DF2": -2.28, "RPBE": -1.91}, {"member": "(001)-2×1, at the two atoms of one dimer (bare Si and bare Si)", "r²SCAN+rVV10": -2.36, "HSE06-D3(BJ)": -2.41, "rev-vdW-DF2": -2.13, "RPBE": -1.77}, {"member": "(111)-2×2 with adatoms, at an adatom and the nearest rest atom (bare Si and bare Si)", "note": "In RPBE another of its products lies lower. Its reaction energy is for the product in which GeH₃ goes to the Si rest atom and H to the Si adatom, and its other values are for a path on which GeH₃ goes to the Si adatom and H to the Si rest atom.", "r²SCAN+rVV10": -2.06, "HSE06-D3(BJ)": -2.27, "rev-vdW-DF2": -1.84, "RPBE": -1.47}], "agreement": {"margin": 0.03, "all methods but RPBE": {"on_each_member's_sign": {"agree": 4, "disagree": 0}, "on_each_pair's_order": {"agree": 5, "disagree": 0, "too_close_to_tell": 1}}, "all methods": {"on_each_member's_sign": {"agree": 4, "disagree": 0}, "on_each_pair's_order": {"agree": 5, "disagree": 0, "too_close_to_tell": 1}}, "HSE06-D3(BJ) against r²SCAN+rVV10": {"on_each_member's_sign": {"agree": 4, "disagree": 0}, "on_each_pair's_order": {"agree": 5, "disagree": 0, "too_close_to_tell": 1}, "mean_difference": -0.0925, "mean_absolute_difference_as_percent_of_the_mean_size": 4.0, "mean_absolute_difference_in_changes_between_members_as_percent_of_their_mean_size": 31.8}, "rev-vdW-DF2 against r²SCAN+rVV10": {"on_each_member's_sign": {"agree": 4, "disagree": 0}, "on_each_pair's_order": {"agree": 5, "disagree": 0, "too_close_to_tell": 1}, "mean_difference": 0.242, "mean_absolute_difference_as_percent_of_the_mean_size": 10.4, "mean_absolute_difference_in_changes_between_members_as_percent_of_their_mean_size": 13.6}, "RPBE against r²SCAN+rVV10": {"on_each_member's_sign": {"agree": 4, "disagree": 0}, "on_each_pair's_order": {"agree": 5, "disagree": 0, "too_close_to_tell": 1}, "mean_difference": 0.607, "mean_absolute_difference_as_percent_of_the_mean_size": 26.0, "mean_absolute_difference_in_changes_between_members_as_percent_of_their_mean_size": 13.6}}}]}